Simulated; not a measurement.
{"formula": "TiNi6Al", "space_group": "P4/mmm", "property": "relaxed structure and formation energy", "method": {"name": "r²SCAN", "program": "dft", "known_error": "On magnetic metals in our tests, it missed measured formation enthalpies by 0.08 eV per atom and volumes by 2% on average. Its competing phases and elements may have used any of our builds. Put on one zero, their energies agreed within 0.13 meV per atom in nine of ten, but about one magnetic run in fifty ended in another state."}, "notes": ["A learned potential took the relaxation's first steps, and DFT finished it. No distortion of lower symmetry was looked for, except any that an order of spins or orbitals brings, so the crystal may be unstable against one.", "The hull is built from a list of measured and predicted phases of these elements, in the same method. Most of those were relaxed by a learned potential and then loosely by DFT, which in a few left the potential's cell as it was.", "In our tests the cohesive energies of 22 transition metals missed by 0.4 eV per atom on average, and a compound carries its elements' errors in proportion.", "The states at the Fermi level are averaged over about 0.1 eV.", "A label such as Ni1 counts that element's sites, in the structure's order.", "The formation energy is relative to ω-Ti (lower in r²SCAN than its usual form), ferromagnetic fcc Ni and fcc Al.", "Our list of phases has no other structure of this formula, so none was compared.", "The relaxed crystal is itself among the listed phases, one from the Materials Project."], "caution": "Some of these results are doubtful; see the notes after them.", "structure": {"cell": {"a": 3.561, "c": 7.034}, "sites": [["Ti", "1a", 0, 0, 0], ["Ni", "1c", 0.5, 0.5, 0], ["Ni", "1d", 0.5, 0.5, 0.5], ["Ni", "4i", 0, 0.5, 0.253], ["Al", "1b", 0, 0, 0.5]], "relaxed_in": "r²SCAN", "before_relaxation": {"source": "a calculated one from the Materials Project", "space_group": "P4/mmm", "cell": {"a": 3.561, "c": 7.023}, "sites": [["Ti", "1a", 0, 0, 0], ["Ni", "1c", 0.5, 0.5, 0], ["Ni", "1d", 0.5, 0.5, 0.5], ["Ni", "4i", 0, 0.5, 0.2531], ["Al", "1b", 0, 0, 0.5]]}}, "values": {"formation_energy_eV_per_atom": -0.454, "energy_above_hull_meV_per_atom": 0, "cohesive_energy_eV_per_atom": 4.98, "band_gap_eV": 0.0, "states_at_fermi_level_per_eV_per_atom": 0.57, "unenhanced_sommerfeld_coefficient_mJ_per_K2_per_mol_of_atoms": 1.35, "density_g_per_cm3": 7.95, "volume_Å3_per_atom": 11.15, "magnetic_order": "ferromagnetic", "kind_of_order_is_decided_in_this_method": false, "net_moment_μB_per_formula_unit": 0.57, "dimensions_of_bonding": 3, "is_polar": false, "nearest_neighbours_Å": {"Ni–Al": 2.49, "Ni–Ni": 2.49, "Ti–Ni": 2.52}, "neighbours": {"Ti": "12 Ni at 2.52 Å [cuboctahedron]", "Ni1": "8 Ni at 2.52 Å and 4 Ti at 2.52 Å [cuboctahedron]", "Ni2": "8 Ni at 2.49 Å and 4 Al at 2.52 Å [cuboctahedron]", "Ni3": "8 Ni (2 at 2.49 and 6 at 2.52 Å), 2 Al at 2.49 Å and 2 Ti at 2.52 Å [cuboctahedron]", "Al": "12 Ni (8 at 2.49 and 4 at 2.52 Å) [cuboctahedron]"}, "shortest_distances_of_other_pairs_Å": {"Ti–Al": 3.52, "Ti–Ti": 3.56, "Al–Al": 3.56}, "lowest_mixture_of_other_formulas": [{"formula": "Ti2Ni9Al", "space_group": "P4/mmm", "share_of_atoms": 0.5, "formation_energy_eV_per_atom": -0.457, "structure_is_from": "Alexandria"}, {"formula": "TiNi9Al2", "space_group": "P4/mmm", "share_of_atoms": 0.5, "formation_energy_eV_per_atom": -0.444, "structure_is_from": "Alexandria"}], "energy_above_that_mixture_meV_per_atom": -3}, "notes_on_the_results": {"notes": ["The magnetic order is undecided, since the lowest states are too close to rank with confidence. DFT often gives a metal weak moments that the real one lacks, so this one's may not be real."]}, "run_times": {"relaxation_and_ground_state": ["r²SCAN single point, 8 runs: from 8 s (8 atoms, 486 k-points, light settings) to 42 s (16 atoms, 256 k-points, spin-polarised, light settings) on 4 vCPUs (AMD EPYC), summing to 2.8 min.", "r²SCAN single point, 4 runs (spin-polarised): from 17 s (16 atoms, 256 k-points, light settings) to 30 s (32 atoms, 128 k-points, light settings) on 16 vCPUs (AMD EPYC), summing to 90 s.", "r²SCAN relaxation (8 atoms, 432 k-points, spin-polarised, 7 steps): 11 s on 16 vCPUs (AMD EPYC).", "r²SCAN single point with band energies (8 atoms, 968 k-points, bands at 233 k-points, spin-polarised): 14 s on 16 vCPUs (AMD EPYC).", "Together these used 42 vCPU-minutes."]}}